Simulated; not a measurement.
{"formula": "Ag2InAlSe4", "space_group": "I-4", "property": "point defect", "of": {"defect": "Ag vacancy", "site": ["Ag", "2c", 0, 0.5, 0.25]}, "method": {"name": "r²SCAN+rVV10 supercell at one k-point, searched from several starting structures in PBEsol, corrected for its size, and set against HSE06's band edges", "program": "VASP 6.6.1, with our DFT code for the band edges and the permittivity, and pydefect 0.10.1 for the correction", "known_error": "This sort of defect wasn't checked systematically, but donors' levels deeper than 0.1 eV were 0.4 eV from measured ones on average, and anion vacancies' 0.6 eV; formation energies were 0.5 eV off for Schottky and Frenkel pairs, nearly all in halides, and a like calculation of neutral oxygen vacancies was 0.8 eV off."}, "notes": ["Charges from +1 to −1 were calculated, in a supercell of 48 atoms whose images lie 11.1 Å apart. There, at one mean-value k-point, away from Γ, VASP relaxed seven defect structures with PBEsol, and then, with r²SCAN+rVV10, the best at each charge that the defect held. A relaxation stops, often at its first step in the second functional, once it is predicted to gain under 4 meV more in the first or 8 meV in the second, and that gain is counted. One that runs out of steps may have up to 50 meV left. The size correction (after Kumagai and Oba) uses a static permittivity of 9.6 to 9.7 by axis. Of two sites it is on the one that is lowest at a charge of −1, by 0.06 eV in PBEsol. Its other charges were started only there, and on another site its levels may differ.", "The remaining notes are on the crystal's structure and ground state.", "r²SCAN+rVV10 puts Cu's and Ag's filled d levels too high, so such a compound's gap is typically 0.6 to 1.1 eV too narrow, and can close."], "structure": {"cell": {"a": 6.051, "c": 11.316}, "sites": [["Ag", "2a", 0, 0, 0], ["Ag", "2c", 0, 0.5, 0.25], ["In", "2b", 0, 0, 0.5], ["Al", "2d", 0, 0.5, 0.75], ["Se", "8g", 0.2292, 0.2652, 0.632]], "relaxed_in": "r²SCAN+rVV10", "starting_structure": "a calculated one from the Materials Project"}, "values": {"host_band_gap_eV": 1.61, "stable_charges": [0, -1], "transition_levels": [{"charges": "0/-1", "above_valence_band_eV": 0.09, "below_conduction_band_eV": 1.52, "kind": "shallow acceptor"}], "formation_energy_with_fermi_level_at_valence_band_top_eV": {"0": 0.88, "-1": 0.97}, "formation_energy_with_fermi_level_in_mid_gap_eV": 0.16, "growth_for_these_energies": {"favours_the_defect": "most", "chemical_potentials_from_elements_at_0_K_eV": {"Ag": -0.29}, "in_equilibrium_with": ["elemental Se", "solid AgAlSe₂ from the Materials Project", "solid AgIn₃Se₅ (structure by analogy)"]}, "opposite_growth": {"chemical_potentials_from_elements_at_0_K_eV": {"Ag": 0.0}, "in_equilibrium_with": ["elemental Ag"], "adds_to_formation_energy_eV": 0.29}}, "ground_state": {"method": "r²SCAN+rVV10", "program": "our DFT code", "energy_above_hull_meV_per_atom": 1, "magnetic_order": "none"}, "notes_on_the_results": {"notes": ["Aligned by the mean electrostatic potential, HSE06's valence-band top lies 0.38 eV below r²SCAN+rVV10's, and its conduction-band bottom 0.21 eV above r²SCAN+rVV10's, whose gap is 1.01 eV with the supercell's settings. Unless it is said below, a deep level stays put while those edges move, so its depth changes by that edge's shift.", "The level (0/−1) is shallow: no deeper state of its hole was found by a search that began in PBEsol, and a hydrogen-like model with a calculated band mass of 0.61 free-electron masses binds it by roughly 0.09 eV.", "At a charge of −1, its 4 nearest Se (at first 2.65 Å away) move about 0.2 Å inwards.", "With the Fermi level less than 0.64 eV below the conduction-band bottom its energy is below zero, so it would form until it had pushed the Fermi level back."]}, "run_times": {"this_property": ["Our DFT code, r²SCAN single point, 2 runs (8 atoms): 12 s (200 k-points) and 14 s (4×4×4 k-mesh) on 4 vCPUs.", "Our DFT code, r²SCAN single point with band energies, 3 runs (8 atoms): from 7 s (5×5×5 k-mesh, bands at 4 k-points) to 13 s (4×4×4 k-mesh, bands at 3 k-points) on 4 vCPUs, summing to 31 s.", "Our DFT code, HSE06 single point with band energies (8 atoms, 75 k-points, bands at 2 k-points): 43 s on 16 vCPUs (AMD EPYC).", "Our DFT code, r²SCAN DFPT Γ-point phonons, permittivity and Born charges with their ground state (8 atoms, 5×5×5 k-mesh, 8×8×8 k-mesh for the density and further k-points of its own for the field's response): 3.4 min on 4 vCPUs (AMD EPYC).", "pydefect, finite-size charge corrections, 6 runs: 2 s each on 4 vCPUs (Intel Xeon), summing to 12 s.", "Its runs, timed or not, include those on the perfect crystal, and any on an element, but not those behind its hull of competing phases."]}}